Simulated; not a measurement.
{"formula": "Sc10Bi3Te3", "space_group": "P-62m", "property": "magnetic moments under pressure", "method": {"name": "r²SCAN, from cells of slightly less and more volume with the shape and atoms relaxed, at 0 K", "program": "dft", "known_error": "In our tests of r²SCAN on three strongly magnetic metals, the net moment's fall with pressure was within 12% of the measured one in two of them, but three times too small in YFe₂, and in 29 crystals whose d ln m/d ln V was 1 or more, another meta-GGA found no magnetic order in half, and typically differed by a factor of two in the rest."}, "notes": ["The values leave out spin–orbit coupling.", "The remaining notes are on the crystal's structure and ground state.", "r²SCAN can give a metal moments that are too large, or that the real one lacks, and can choose the wrong order."], "structure": {"cell": {"a": 8.587, "c": 5.899}, "sites": [["Sc", "3f", 0.2502, 0, 0], ["Sc", "3g", 0.7475, 0, 0.5], ["Sc", "4h", "1/3", "2/3", 0.2562], ["Bi", "3f", 0.6144, 0, 0], ["Te", "3g", 0.3807, 0, 0.5]], "relaxed_in": "r²SCAN", "starting_structure": "a calculated one from the Alexandria database"}, "values": {"log_moment_slope_with_log_volume": 1.14, "hydrostatic_bulk_modulus_GPa": 72.2}, "ground_state": {"method": "r²SCAN", "program": "dft", "energy_above_hull_meV_per_atom": 75, "magnetic_order": "antiferromagnetic"}, "notes_on_the_results": {"notes": ["With 2% less and more volume (steps of 0.02 in ln V), and the shape and atoms relaxed, in the same magnetic order, the pressure changes by +1.51 and −1.38 GPa, which is a bulk modulus of 72.2 GPa. Each 1% of volume changes a by 0.31% and c by 0.37%.", "The integral of the spin density's size, which is 0.12 μB per atom, changes by −2.24% when squeezed and by +2.31% when stretched, so d ln m/d ln V is 1.14."]}, "run_times": {"this_property": ["r²SCAN relaxation in a fixed cell, 5 runs (32 atoms, 180 k-points, spin-polarised): from 1.8 min (2 steps) to 5.3 min (4 steps) on 16 vCPUs (AMD EPYC), summing to 18 min."]}}